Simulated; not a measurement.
{"formula": "GeSe2", "space_group": "P2_1/c", "property": "point defect", "of": {"defect": "Al on Ge's site", "site": ["Ge", "4e", 0.326, 0.6903, 0.2269]}, "method": {"name": "DD-RSH-CAM supercell at one k-point, with the atoms relaxed from where r²SCAN+rVV10 left them after a search in PBEsol, and corrected for its size, with r²SCAN+rVV10's changes of energy in a larger supercell of 192 atoms", "program": "VASP 6.6.1, with our DFT code for the band gap and the permittivities, and pydefect 0.10.1 for the correction", "known_error": "Four deep acceptors' levels were 0.4 to 1.2 eV deeper than measured; those tests had no larger supercell and no relaxation in the hybrid."}, "notes": ["This Al has no valence electron left to give once the defect's charge is −1, so at +1 the further holes are on the host's atoms, some of which may have formed a new bond. Only the nearest neighbours are listed, so longer bonds may be left out. An element's sites are numbered in the order in which the structure lists them.", "The remaining notes are on the crystal's structure and ground state.", "A real form can lie above another if it is made at high pressure or temperature. DFT can also misrank two forms, as r²SCAN puts rutile above anatase, and hcp Co above bcc.", "The gap in r²SCAN+rVV10 is typically 20 to 30% too narrow, by our tests."], "caution": "Some of these results are doubtful; see the notes after them.", "structure": {"cell": {"a": 7.035, "b": 16.937, "c": 11.844, "beta": 90.84}, "sites": [["Ge", "4e", 0.1708, 0.1492, 0.2772], ["Ge", "4e", 0.1592, 0.5005, 0.2994], ["Ge", "4e", 0.342, 0.1537, 0.7216], ["Ge", "4e", 0.326, 0.6903, 0.2269], ["Se", "4e", 0.0824, 0.6605, 0.0948], ["Se", "4e", 0.1585, 0.2449, 0.1334], ["Se", "4e", 0.174, 0.0223, 0.1927], ["Se", "4e", 0.2296, 0.116, 0.9019], ["Se", "4e", 0.2774, 0.0358, 0.6195], ["Se", "4e", 0.326, 0.6775, 0.791], ["Se", "4e", 0.3278, 0.6071, 0.3863], ["Se", "4e", 0.4259, 0.1705, 0.4034]], "relaxed_in": "r²SCAN+rVV10", "starting_structure": "a calculated one from the Materials Project"}, "values": {"host_band_gap_eV": 3.25, "stable_charges": [1, -1], "transition_levels": [{"charges": "+1/-1", "above_valence_band_eV": 0.84, "below_conduction_band_eV": 2.41}]}, "ground_state": {"method": "r²SCAN+rVV10", "program": "our DFT code", "energy_above_hull_meV_per_atom": 9, "magnetic_order": "none"}, "notes_on_the_results": {"notes": ["Charges from +1 to −1 were calculated, in a supercell of 96 atoms whose images lie 13.7 Å apart. There, at one mean-value k-point, away from Γ, VASP relaxed 65 defect structures with PBEsol, and then, with r²SCAN+rVV10, the best at each charge that the defect held. A relaxation stops, often at its first step in the second functional, once it is predicted to gain under 4 meV more in the first or 8 meV in the second, and that gain is counted. One that runs out of steps may have up to 50 meV left. The size correction (after Kumagai and Oba) uses a static permittivity of 5.4 to 9.5 by axis. Each of three sites of Ge had its own search through the charges. The numbers here are for the site Ge4, on which the defect costs least in r²SCAN+rVV10, to within 0.05 eV, at a charge of 0. Of the four sites that Ge has, only three were calculated.", "VASP then relaxed the perfect cell and four of the defect's structures in DD-RSH-CAM, on the same lattice but without dispersion forces. The perfect cell's atoms moved by up to 0.10 Å, which gained 1.07 eV, and the defect's structures were given the same moves beforehand. The valence-band top is the perfect cell's highest level, moved by r²SCAN's step from its k-point to the true top. The gap of 3.25 eV is DD-RSH-CAM's by our DFT code on r²SCAN's structure, plus the 0.24 eV by which relaxing widened it at the cell's k-point. DD-RSH-CAM's share of exact exchange falls from 100% at short range to 17% at long range, which is the inverse of the crystal's electronic permittivity, and is half way between at 0.4 Å.", "With r²SCAN+rVV10, VASP also relaxed the states that are stable or nearly so in a larger supercell, of 192 atoms whose images lie 18.3 Å apart, and corrected them likewise. That changed their energies by −0.06 eV at +1, −0.01 eV at 0 and −0.03 eV at −1. DD-RSH-CAM wasn't run in that cell, and its energies at those charges are given the same changes.", "As the Fermi level rises through the gap, the defect's charge goes from +1 to −1. (+1/−1) lies 0.84 eV above the valence-band top and 2.41 eV below the conduction-band bottom. It takes more than one electron at once (negative U), and there the charge 0 lies 0.19 eV higher.", "Counting from the valence-band top, the study from r²SCAN+rVV10's energies, in HSE06's gap of 2.4 eV, has (+1/0) unsettled at 0.12 eV; (0/−1) at 0.60 eV. That puts (0/−1) 1.84 eV below HSE06's conduction-band bottom. That study's energy at a charge of 0 isn't plain r²SCAN's, whose self-interaction tends to spread a carrier. The trapped hole's energy is taken from its orbital, as calculated in the same structure without that carrier.", "At a charge of −1, it has 4 Se at 2.38 Å, where Ge had 4 Se at 2.33 Å. At a charge of +1, it has 4 Se at 2.29 to 2.56 Å, where Ge had 4 Se at 2.33 Å (of which 1 Se is now 3.00 Å away), and lies 1.3 Å off the site, and one Se atom has moved 1.0 Å towards the defect's site.", "The defect's own relaxation in DD-RSH-CAM gained 0.07 eV at +1, 0.08 eV at 0 and 0.03 eV at −1. With self-interaction taken out, the study in r²SCAN traps a hole 0.60 eV from the valence-band top, at a charge of 0. Methods can differ by half an eV or more on such a carrier, even on one structure.", "The following capture's numbers are only for information, and aren't settled, since one of its two states isn't counted as stable. At a charge of 0 the defect can capture an electron from the conduction-band bottom, which frees 2.60 eV. The atoms then move, by 3.3 amu^½ Å in mass-weighted distance, and give 0.34 eV to phonons, so the emission peaks at 2.26 eV. Of that relaxation, 0.06 eV is the correction for the cell's size, mostly for the ions' polarisation beyond it. The motion and its forces are only those within the cell. By the forces that set off that motion, the phonons' mean energy is 31 meV, and so the Huang–Rhys factor is 11. That makes the band 0.25 eV wide at half its height in the cold, and 0.33 eV at 300 K. The two states' parabolas cross 3.7 eV up, which is the classical barrier to capture without light. Any error in DD-RSH-CAM's gap passes into these energies. This capture is at the level (0/−1), 0.65 eV above the valence-band top and 2.60 eV below the conduction-band bottom. That isn't among the levels above, since the state at a charge of 0 misses being stable by 0.19 eV where it comes nearest. In that state, with one unpaired electron and 56% of the atoms' spin on one Se, it has 4 Se at 2.33 to 2.45 Å, where Ge had 4 Se at 2.33 Å.", "The levels on the other sites are only for information, and are from r²SCAN+rVV10's energies in the first supercell, counted from HSE06's valence-band top. On Ge1 it costs 0.03 eV more in mid-gap, and has (+1/0) unsettled at 0.37 eV; (0/−1) at 0.64 eV. On Ge2 it costs 0.08 eV more in mid-gap, and has (0/−1) at 0.66 eV.", "The remaining notes are on the crystal's structure and ground state.", "The crystal lies 9 meV per atom above another structure of this formula, one from the Materials Project in space group I-42d, whose strongest bonds, judged by their lengths, form a three-dimensional network."]}, "run_times": {"this_property": ["Our DFT code, r²SCAN DFPT permittivity and Born charges with their ground state (48 atoms, 12 k-points, 30-point k-mesh for the density and further k-points of its own for the field's response): 14 min on 16 vCPUs (Intel Xeon).", "Our DFT code, RPA@r²SCAN dielectric matrix at one q-point with its ground state (48 atoms, 2 k-points, 5,887 empty bands, 100 eV screening cutoff): 29 min on 16 vCPUs (Intel Xeon).", "Our DFT code, DD-RSH-CAM single point (48 atoms, 4 k-points): 12 min on 32 vCPUs (Intel Xeon).", "Our DFT code, DD-RSH-CAM's screened stand-in single point with band energies (48 atoms, 4 k-points, bands at 2 k-points): 99 min on 32 vCPUs (Intel Xeon).", "Our DFT code, r²SCAN single point (48 atoms, 8 k-points): 43 s on 4 vCPUs (AMD EPYC 9R45).", "Our DFT code, r²SCAN single point (48 atoms, 36 k-points): 36 s on 16 vCPUs (AMD EPYC).", "Our DFT code, r²SCAN single point with band energies, 4 runs (48 atoms): from 37 s (8 k-points, bands at 10 k-points) to 62 s (8 k-points, bands at 27 k-points) on 16 vCPUs (Intel Xeon), summing to 3.1 min.", "Our DFT code, HSE06 single point with band energies (48 atoms, 4 k-points, bands at 2 k-points): 50 min on 32 vCPUs (AMD EPYC).", "Our DFT code, r²SCAN DFPT Γ-point phonons, permittivity and Born charges with their ground state (48 atoms, 12 k-points, 30-point k-mesh for the density and further k-points of its own for the field's response): 30 min on 16 vCPUs (Intel Xeon).", "pydefect, finite-size charge corrections, 97 runs: 2 to 7 s each on 4 vCPUs, summing to 4.5 min.", "Its runs, timed or not, include those on the perfect crystal, and the semilocal search for the defect's structures."]}}